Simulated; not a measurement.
{"formula": "Y2PdGe2", "space_group": "C2/m", "property": "Bader charges", "method": {"name": "r²SCAN, with Bader's analysis of the density", "program": "our DFT code", "known_error": "In our tests on over 100 crystals, our DFT code's and VASP's mean charges of an element differed by 0.01 e in the median, and by about 0.3 e at most, in perchlorates, where our DFT code's match a calculation with all the electrons."}, "notes": ["Sites are numbered by element in the order of the structure's list, and are given only where an element's atoms differ by 0.05 e or more.", "A Bader charge is not an oxidation state: in a salt it's usually smaller, and in an alloy it also counts how the atoms share the space.", "Our own script averages the atoms' charges, and gives any maximum of the density on a bond between two like atoms of a non-metal or metalloid to those atoms.", "Electrons between the atoms, as in an electride, count as an atom's unless the density has a maximum there.", "The remaining notes are on the crystal's structure and ground state.", "r²SCAN can give a metal moments that are too large, or that the real one lacks, and can choose the wrong order."], "values": {"mean_charges_e": {"Y": 1.62, "Pd": -1.01, "Ge": -1.12}, "charges_of_unlike_sites_e": {"Y1": 1.66, "Y2": 1.58, "Ge1": -0.7, "Ge2": -1.54}, "mean_basin_volumes_Å3": {"Y": 16.4, "Pd": 22.2, "Ge": 24.6}}, "structure": {"cell": {"a": 10.615, "b": 4.31, "c": 10.294, "beta": 117.74}, "sites": [["Y", "4i", 0.0076, 0, 0.3273], ["Y", "4i", 0.1861, 0, 0.1056], ["Pd", "4i", 0.2752, 0, 0.6466], ["Ge", "4i", 0.3626, 0, 0.4336], ["Ge", "4i", 0.4787, 0, 0.1163]], "relaxed_in": "r²SCAN", "starting_structure": "a calculated one from the Alexandria database"}, "ground_state": {"method": "r²SCAN", "program": "our DFT code", "energy_above_hull_meV_per_atom": 13, "magnetic_order": "ferromagnetic"}, "run_times": {"this_property": ["Our DFT code, r²SCAN single point with Bader charges (10 atoms, 512 k-points, spin-polarised): 63 s on 16 vCPUs (AMD EPYC)."]}}